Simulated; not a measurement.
{"formula": "Cr3Mn2Ga2", "space_group": "R-3m", "property": "altermagnetism and spin splitting", "method": {"name": "r²SCAN", "program": "dft", "known_error": "Its classing of a given order agreed with a second analysis for all 137 antiferromagnets in our tests, so it is as sure as the calculated order and structure."}, "notes": ["The remaining notes are on the crystal's structure and ground state.", "r²SCAN puts the magnetic metals Cr, Fe and Co too low in energy beside many of their compounds, so one that has been made can seem unstable, most of all where that element is among its competing phases.", "r²SCAN can give a metal moments that are too large, or that the real one lacks, and can choose the wrong order.", "r²SCAN's large moments on Cr made several metals' volumes over 5% too large in our tests."], "values": {"is_altermagnet": false, "largest_spin_moment_within_a_sphere_μB": 3.55}, "structure": {"cell": {"a": 4.302, "c": 18.549}, "sites": [["Cr", "3a", 0, 0, 0], ["Cr", "6c", 0, 0, 0.149], ["Mn", "6c", 0, 0, 0.2847], ["Ga", "6c", 0, 0, 0.4277]], "relaxed_in": "r²SCAN", "starting_structure": "a calculated one from the Alexandria database"}, "ground_state": {"method": "r²SCAN", "program": "dft", "energy_above_hull_meV_per_atom": 44, "magnetic_order": "antiferromagnetic"}, "notes_on_the_results": {"notes": ["In the calculated order, spins are opposed in all of the Cr2–Mn pairs at 2.52 Å and in all of the Cr2–Cr2 pairs at 2.57 Å. An element's sites are numbered as they come in the structure. The real crystal's pattern can be another.", "It isn't an altermagnet, since a translation takes one spin's atoms to the other's, which makes the two spins' bands the same at every k-point. None of the orders that were searched is one."]}}